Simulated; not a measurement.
{"formula": "Rb3ThNp3Se8", "space_group": "C2/m", "property": "magnetic ground state among collinear orders", "method": {"name": "r²SCAN+rVV10", "program": "dft", "known_error": "On compounds of Ce, Yb and the actinides in our tests, it told rightly whether a magnet has a net moment or is an antiferromagnet in 29 of 41, and gave moments to 30 of 43 that have no magnetic order."}, "notes": ["The moments are spins alone, and a site's is that within a sphere whose radius is about 0.4 of its atom's shortest bond.", "A label such as Np1 counts that element's sites, in the structure's order.", "The values with spin–orbit coupling rest on a further run, with no atom moved and the spins started along c. All the others leave it out. A small change in an actinide's spin doesn't show that the coupling matters little.", "A partly filled 5f shell has several states in r²SCAN, and a calculation can end in one that is up to 0.1 eV per atom above the lowest, with another gap and another ranking of the magnetic orders.", "The moments on neptunium are the spins alone, without the orbital moment, which opposes the spin and is usually as large or larger. The real moments on neptunium, and their order, may be quite different, or they may vanish.", "r²SCAN puts the filled 5f levels of neptunium too high and the empty ones too low, so the real gap may be much wider than r²SCAN's.", "The ground state's two gaps alone don't show whether spin–orbit coupling has inverted the bands.", "With spin–orbit coupling a gap in r²SCAN+rVV10 is usually too narrow, unless the bands are inverted, so it needn't be nearer the real one than the gap without."], "caution": "Some of these results are doubtful; see the notes after them.", "values": {"magnetic_order": "ferromagnetic", "kind_of_order_is_decided_in_this_method": false, "net_moment_μB_per_formula_unit": 12.0, "magnetisation_T": 0.27, "site_moments_μB": {"Th": 0.04, "Np1": 3.73, "Np2": 3.74, "Se2": -0.06}, "with_spin_orbit": {"sizes_of_spin_moments_μB": {"Np": 3.59}, "net_spin_moment_μB_per_formula_unit": 11.64}, "without_it_on_the_same_k_points": {"sizes_of_spin_moments_μB": {"Np": 3.73}, "net_spin_moment_μB_per_formula_unit": 12.0}, "list_of_orders": [{"order": "spins opposed in half of the Np1–Np2 pairs at 4.27 Å, all of the Np2–Np2 pairs at 4.27 Å and none of the Np1–Np1 pairs at 8.23 Å", "energy_meV_per_magnetic_atom": -89}, {"order": "spins opposed in half of the Np1–Np2 pairs at 4.27 Å, none of the Np2–Np2 pairs at 4.27 Å and none of the Np1–Np1 pairs at 8.23 Å", "energy_meV_per_magnetic_atom": -16.7}, {"order": "spins opposed in none of the Np1–Np2 pairs at 4.27 Å, none of the Np2–Np2 pairs at 4.27 Å and all of the Np1–Np1 pairs at 8.23 Å", "energy_meV_per_magnetic_atom": -2.8}, {"order": "parallel spins", "energy_meV_per_magnetic_atom": 0}, {"order": "spins opposed in all of the Np1–Np2 pairs at 4.27 Å, none of the Np2–Np2 pairs at 4.27 Å and none of the Np1–Np1 pairs at 8.23 Å", "energy_meV_per_magnetic_atom": 6.1}]}, "structure": {"cell": {"a": 14.778, "b": 8.546, "c": 8.229, "beta": 90.28}, "sites": [["Rb", "2a", 0, 0, 0], ["Rb", "4e", 0.25, 0.25, 0], ["Th", "2c", 0, 0, 0.5], ["Np", "2d", 0, 0.5, 0.5], ["Np", "4f", 0.25, 0.25, 0.5], ["Se", "4i", 0.1654, 0, 0.7005], ["Se", "4i", 0.3315, 0, 0.3061], ["Se", "8j", 0.0823, 0.2455, 0.3048]], "relaxed_in": "r²SCAN+rVV10", "starting_structure": "a calculated one from the Alexandria database"}, "ground_state": {"method": "r²SCAN+rVV10", "program": "dft", "energy_above_hull_meV_per_atom": 51}, "notes_on_the_results": {"notes": ["By their coarse meshes of k-points, the list's energies can be several meV off.", "The magnetic order is undecided, since the runs disagree on how the lowest states rank. One of them has opposed spins and no net moment, and the values are for another.", "This is the lowest state found from nine collinear starts. The list's distances and energies, per Np, are from rougher runs with fewer k-points, on the structure relaxed from parallel spins. With the full k-points, and relaxed only where that promised a gain, the best other state lies 50 meV per Np higher. The list leaves out further states, from +2.6 up.", "The rougher runs and the final ones disagree by far more than their k-points explain, so they probably reached different fillings of the orbitals. So the differences from parallel spins in the list aren't couplings of the spins, and the order is in doubt."]}}